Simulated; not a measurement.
{"material": "amorphous SiO₂/largely crystalline HfO₂ with an oxide layer of 50% Al and 50% Sc", "family": "dipole layers between amorphous silica and largely crystalline hafnia", "design": {"dopant": "Sc", "codopant": "Al", "share": 50}, "added_cations_1e14_per_cm2": {"Al": 3.63, "Sc": 3.63}, "method": "Learned potentials made this structure. NEP89 quenched the two films, and PET-MAD relaxed them, and then, with every mass set to 25 u, melted the middle of the stack at 5000 K, held it at 3200 K for 4.5 ps, cooled it to 1400 K in 9 ps and then to 100 K, and relaxed it. r²SCAN at 500 eV (PAW, Γ point, dipole correction) then relaxed it for up to 12 steps, towards 0.12 eV/Å. Atoms tagged 0 stayed where the potentials put them, and those tagged 2 moved as one body. The undoped stacks' and crystalline oxides' values were calculated beforehand in the DFT code, with the same PAW files. A threshold shift is the vacuum step of a blank, which is the same stack with a layer of HfO₂, less this stack's.", "check_against_measurements": "This method missed its check: for six elements, differences between mean shifts were 0.32 V off, where 0.25 was allowed and predicting no change gives 0.44. That supports a large change's direction, and not its size. The other quantities are unchecked. Measured with Al alone, in other stacks: +40 mV for each 10¹⁴/cm² (Suarez-Segovia et al., IEEE Electron Device Letters), and +0.12 V for 0.56 nm of its oxide (Zheng et al., IEEE Transactions on Electron Devices, 2022). Measured with Sc alone, in other stacks: −0.05 V for a whole film of its oxide, with fixed charge taken out (Adachi et al., ECS Transactions 11(4), 157, 2007).", "limits": "There is no silicon channel, gate metal or fixed charge, and the layer was put at the interface by hand. The potentials have no explicit long-range electrostatics. PET-MAD's energies favour large dipoles more than r²SCAN's do, so it probably exaggerates differences between layers. The slab's free faces can set its gap. The melt's height is fixed by an assumed volume for each oxide, which the added thickness mostly repeats.", "note": "This is one small glass. Its step scatters from glass to glass by 0.6 to 1.2 V, depending on the layer, so only the mean of many is a prediction. A state's shares are as the DFT code divides it among the atoms, and another division would give other shares.", "zero_of_the_shifts": "The blank only adds HfO₂ to HfO₂, which should shift nothing, yet its vacuum step lies 0.26 ± 0.05 V from that of the stack with no layer, for an unknown cause. So the zero of these shifts is unsure by about that much, and those from the blank were mostly more negative than the measured ones. This layer's mean shift is negative from the blank and positive from the stack with no layer, so the calculation doesn't show which way it moves a threshold.", "threshold_shift_of_all_cells_V": {"mean": -0.108, "standard_error": 0.071, "cells": 127, "mean_from_the_stack_with_no_layer": 0.156}, "r2SCAN": {"vacuum_step_hafnia_less_silica_eV": -2.275, "slab_gap_eV": 3.523, "highest_filled_state_shares": {"O": 0.94, "Si": 0.03, "Hf": 0.01, "Al": 0.01, "Sc": 0.02}, "lowest_empty_state_shares": {"O": 0.43, "Si": 0.0, "Hf": 0.55, "Al": 0.01, "Sc": 0.01}, "threshold_shift_V": 0.573, "largest_force_left_eV_per_angstrom": 0.101, "dopants": {"Al": {"effective_coordination_number": 3.97, "oxygen_bond_angstrom": 1.776, "share_of_its_oxygens_on_Si": 0.33, "share_of_its_oxygens_on_Hf": 0.53}, "Sc": {"effective_coordination_number": 4.78, "oxygen_bond_angstrom": 2.101, "share_of_its_oxygens_on_Si": 0.53, "share_of_its_oxygens_on_Hf": 0.41}}, "Si_O_Si_bridges": 41, "oxygens_on_one_Si": 14, "O_O_bonds": 0}, "structure_from_the_learned_potentials": {"cell_angstrom": [10.5, 10.5, 28.0], "elements": "O O O O O Si Si Si Si O Si Si O O O O O O O O Si Si O O Si Si O O O O Si O O Si Si O O Si O O Si Si Si Si O Si O O O O O O Si Si O O O Si O O O O O Si O O O O O Si O O Hf O Hf Hf Hf Hf O O O O O O O O O O O Hf O O O O O O O O O O O O O O Hf Hf Hf O O O O O Hf Hf Hf O O O O O Hf Hf Hf Hf Hf Hf O Hf O Hf Hf O O O O O Hf Hf O O Hf O O O O O O O Al O O Sc O O Sc O O Al O Sc Al Al Sc O", "tags": "01101001111001001110010101100011110000111111101110000111000000000011100122111121112121122122212112121221121221212121121212212222112211112122211211111111111111111111", "positions_angstrom": [[1.5, 6.109, 8.417], [4.091, 2.89, 13.949], [5.399, 9.776, 12.627], [9.453, 1.032, 5.091], [0.498, 6.23, 15.583], [4.208, 8.184, 6.096], [9.647, 2.476, 5.886], [1.351, 5.001, 14.996], [5.161, 8.24, 13.104], [3.682, 9.724, 10.481], [6.974, 4.406, 9.34], [3.072, 6.487, 8.284], [7.533, 4.379, 7.787], [9.176, 6.474, 12.623], [8.498, 3.562, 5.472], [2.8, 2.696, 7.41], [2.32, 1.489, 9.732], [0.994, 5.424, 11.674], [8.116, 4.312, 10.495], [9.347, 2.106, 7.449], [7.524, 4.675, 6.2], [10.477, 6.702, 11.663], [7.769, 8.031, 7.529], [2.222, 3.173, 12.083], [6.704, 9.218, 7.559], [0.245, 7.185, 8.793], [6.014, 5.627, 9.818], [3.265, 4.152, 5.325], [8.193, 6.123, 5.816], [9.105, 8.671, 5.289], [0.818, 3.959, 12.301], [4.693, 2.164, 11.65], [9.268, 0.445, 9.564], [6.056, 2.024, 10.759], [9.963, 10.041, 5.602], [0.976, 9.902, 5.082], [5.645, 8.907, 6.374], [2.952, 1.328, 8.274], [6.163, 0.451, 10.446], [6.58, 0.731, 14.269], [8.423, 3.501, 11.874], [4.766, 6.024, 10.815], [10.071, 9.794, 10.406], [3.805, 3.353, 12.397], [9.964, 6.59, 10.088], [2.338, 2.895, 5.853], [10.008, 3.149, 11.788], [3.602, 6.53, 9.821], [6.102, 3.028, 9.518], [3.351, 7.867, 7.449], [0.69, 3.065, 5.721], [9.98, 10.101, 7.224], [4.397, 5.188, 5.964], [4.939, 10.153, 9.622], [5.818, 9.003, 8.911], [4.359, 4.727, 11.751], [5.934, 4.643, 5.76], [2.359, 10.478, 5.698], [3.961, 5.355, 7.532], [3.424, 9.337, 5.276], [2.252, 0.192, 7.33], [2.692, 1.472, 5.103], [4.458, 0.77, 8.538], [8.807, 7.499, 6.422], [10.143, 7.243, 7.286], [4.354, 6.725, 5.349], [0.316, 8.743, 9.372], [0.728, 8.0, 12.265], [7.429, 2.137, 11.691], [9.003, 0.622, 8.006], [7.481, 0.161, 7.576], [2.711, 0.351, 12.883], [4.04, 4.838, 22.489], [5.19, 3.087, 22.913], [8.478, 8.498, 18.802], [5.701, 9.79, 17.323], [0.61, 6.82, 17.55], [8.193, 1.152, 18.864], [10.44, 3.096, 22.917], [9.413, 10.188, 19.166], [4.295, 10.206, 18.656], [1.446, 2.437, 18.657], [2.748, 3.094, 22.864], [7.424, 4.716, 17.582], [5.51, 4.838, 21.1], [9.245, 2.874, 18.725], [10.444, 4.846, 17.803], [5.509, 8.34, 21.097], [10.436, 10.095, 22.912], [6.318, 6.491, 17.283], [7.994, 10.094, 22.863], [8.036, 8.344, 20.906], [5.511, 1.341, 21.094], [6.968, 1.083, 17.129], [2.745, 10.091, 22.86], [7.654, 6.018, 15.477], [9.116, 0.814, 13.663], [2.789, 1.346, 20.905], [9.761, 0.845, 16.553], [2.787, 8.345, 20.9], [7.001, 6.637, 19.174], [5.187, 10.09, 22.91], [5.184, 6.588, 22.912], [9.458, 8.948, 14.666], [8.425, 7.352, 14.183], [1.375, 10.096, 21.387], [2.997, 1.27, 18.856], [8.038, 4.842, 20.908], [10.436, 6.592, 22.913], [4.846, 7.869, 17.776], [7.993, 6.597, 22.863], [9.173, 3.275, 15.703], [6.628, 3.09, 21.388], [8.144, 1.492, 15.256], [1.378, 3.097, 21.389], [1.862, 10.083, 19.167], [9.575, 6.784, 19.028], [8.04, 1.346, 20.907], [6.846, 9.978, 19.203], [7.997, 3.094, 22.864], [6.004, 3.153, 17.455], [4.037, 8.339, 22.486], [9.288, 8.343, 22.491], [8.758, 4.93, 18.973], [6.624, 6.59, 21.388], [9.291, 4.842, 22.492], [2.744, 6.595, 22.856], [4.043, 1.34, 22.488], [4.277, 10.128, 15.822], [0.123, 2.91, 17.193], [6.626, 10.091, 21.387], [0.259, 8.345, 21.101], [4.992, 4.941, 16.898], [6.678, 2.8, 19.292], [1.811, 6.851, 19.175], [1.668, 3.753, 16.105], [9.292, 1.345, 22.492], [3.071, 8.433, 18.774], [0.261, 1.349, 21.101], [2.789, 4.84, 20.903], [1.373, 6.594, 21.384], [2.884, 5.343, 14.649], [4.135, 2.376, 17.477], [0.259, 4.844, 21.099], [5.095, 7.194, 11.866], [6.657, 3.137, 15.531], [7.256, 8.404, 17.057], [6.661, 8.001, 13.768], [2.95, 8.907, 15.433], [10.037, 8.498, 17.275], [3.911, 8.163, 14.135], [7.524, 0.05, 12.563], [0.528, 4.212, 13.867], [7.964, 4.1, 13.284], [4.454, 0.605, 13.844], [9.006, 9.419, 11.599], [0.753, 0.014, 11.252], [10.359, 9.7, 16.032], [1.381, 9.731, 15.103], [0.452, 9.766, 13.153], [2.488, 0.375, 11.103], [7.886, 4.315, 15.025], [3.701, 3.909, 15.675], [2.316, 8.072, 16.921]]}, "structure_after_r2SCAN": {"cell_angstrom": [10.5, 10.5, 28.0], "elements": "O O O O O Si Si Si Si O Si Si O O O O O O O O Si Si O O Si Si O O O O Si O O Si Si O O Si O O Si Si Si Si O Si O O O O O O Si Si O O O Si O O O O O Si O O O O O Si O O Hf O Hf Hf Hf Hf O O O O O O O O O O O Hf O O O O O O O O O O O O O O Hf Hf Hf O O O O O Hf Hf Hf O O O O O Hf Hf Hf Hf Hf Hf O Hf O Hf Hf O O O O O Hf Hf O O Hf O O O O O O O Al O O Sc O O Sc O O Al O Sc Al Al Sc O", "tags": "01101001111001001110010101100011110000111111101110000111000000000011100122111121112121122122212112121221121221212121121212212222112211112122211211111111111111111111", "positions_angstrom": [[1.5, 6.109, 8.417], [4.277, 2.665, 13.787], [5.541, 9.555, 12.5], [9.453, 1.032, 5.091], [0.682, 5.832, 15.412], [4.208, 8.184, 6.096], [9.647, 2.476, 5.886], [1.536, 4.623, 14.794], [5.273, 8.034, 12.999], [3.691, 9.666, 10.442], [7.015, 4.351, 9.304], [3.072, 6.487, 8.284], [7.533, 4.379, 7.787], [9.239, 6.407, 12.653], [8.498, 3.562, 5.472], [2.8, 2.696, 7.41], [2.316, 1.449, 9.729], [1.025, 5.34, 11.619], [8.167, 4.273, 10.441], [9.347, 2.106, 7.449], [7.524, 4.675, 6.2], [10.514, 6.629, 11.648], [7.769, 8.031, 7.529], [2.381, 3.083, 11.894], [6.704, 9.218, 7.559], [0.256, 7.16, 8.778], [6.025, 5.547, 9.699], [3.265, 4.152, 5.325], [8.193, 6.123, 5.816], [9.105, 8.671, 5.289], [0.944, 3.809, 12.086], [4.814, 2.043, 11.501], [9.312, 0.425, 9.558], [6.172, 1.92, 10.628], [9.963, 10.041, 5.602], [0.976, 9.902, 5.082], [5.645, 8.907, 6.374], [2.952, 1.328, 8.274], [6.239, 0.339, 10.361], [6.802, 0.468, 14.044], [8.601, 3.341, 11.696], [4.822, 5.917, 10.728], [10.123, 9.725, 10.334], [3.946, 3.219, 12.268], [9.974, 6.581, 10.082], [2.338, 2.895, 5.853], [10.175, 3.006, 11.471], [3.61, 6.472, 9.825], [6.201, 2.938, 9.416], [3.351, 7.867, 7.449], [0.69, 3.065, 5.721], [9.98, 10.101, 7.224], [4.397, 5.188, 5.964], [4.934, 10.102, 9.578], [5.793, 8.944, 8.876], [4.499, 4.616, 11.684], [5.934, 4.643, 5.76], [2.359, 10.478, 5.698], [3.961, 5.355, 7.532], [3.424, 9.337, 5.276], [2.252, 0.192, 7.33], [2.692, 1.472, 5.103], [4.458, 0.77, 8.538], [8.807, 7.499, 6.422], [10.143, 7.243, 7.286], [4.354, 6.725, 5.349], [0.406, 8.713, 9.314], [0.803, 7.9, 12.24], [7.573, 2.011, 11.511], [9.003, 0.622, 8.006], [7.481, 0.161, 7.576], [2.83, 0.264, 12.823], [4.406, 4.322, 22.206], [5.556, 2.571, 22.631], [8.78, 8.012, 18.544], [6.01, 9.337, 17.04], [0.907, 6.373, 17.352], [8.559, 0.67, 18.555], [10.805, 2.581, 22.635], [9.732, 9.684, 18.949], [4.648, 9.732, 18.422], [1.794, 1.998, 18.466], [3.113, 2.579, 22.582], [7.728, 4.233, 17.334], [5.876, 4.322, 20.817], [9.589, 2.423, 18.564], [10.774, 4.392, 17.601], [5.875, 7.824, 20.815], [10.802, 9.58, 22.63], [6.61, 6.014, 17.045], [8.36, 9.578, 22.581], [8.402, 7.828, 20.623], [5.876, 0.825, 20.812], [7.231, 0.625, 16.863], [3.111, 9.576, 22.578], [7.884, 5.644, 15.332], [9.351, 0.616, 13.377], [3.155, 0.831, 20.623], [9.968, 0.48, 16.517], [3.153, 7.829, 20.618], [7.318, 6.162, 18.921], [5.553, 9.574, 22.628], [5.55, 6.072, 22.63], [9.532, 8.856, 14.621], [8.476, 7.218, 14.226], [1.741, 9.58, 21.105], [3.322, 0.776, 18.576], [8.404, 4.326, 20.626], [10.801, 6.077, 22.631], [5.154, 7.417, 17.48], [8.359, 6.081, 22.581], [9.476, 2.87, 15.547], [6.994, 2.575, 21.105], [8.407, 1.12, 15.022], [1.744, 2.581, 21.107], [2.192, 9.598, 18.88], [9.893, 6.311, 18.809], [8.405, 0.83, 20.624], [7.186, 9.49, 18.906], [8.363, 2.578, 22.582], [6.29, 2.68, 17.199], [4.403, 7.824, 22.204], [9.654, 7.827, 22.209], [9.073, 4.454, 18.71], [6.99, 6.074, 21.106], [9.657, 4.327, 22.21], [3.109, 6.079, 22.574], [4.409, 0.824, 22.206], [4.497, 9.782, 15.632], [0.434, 2.474, 17.008], [6.992, 9.576, 21.105], [0.625, 7.829, 20.819], [5.272, 4.501, 16.728], [7.002, 2.29, 19.011], [2.19, 6.339, 18.908], [1.893, 3.349, 15.864], [9.657, 0.83, 22.21], [3.42, 7.949, 18.504], [0.627, 0.833, 20.819], [3.154, 4.324, 20.621], [1.739, 6.078, 21.102], [3.063, 5.018, 14.487], [4.406, 1.937, 17.192], [0.625, 4.328, 20.817], [5.316, 7.048, 11.737], [6.98, 2.746, 15.298], [7.573, 7.939, 16.75], [6.657, 7.738, 13.854], [3.116, 8.623, 15.25], [10.314, 8.038, 17.067], [3.94, 7.906, 13.892], [7.615, -0.092, 12.264], [0.679, 3.869, 13.676], [8.271, 3.855, 13.157], [4.613, 0.41, 13.699], [9.017, 9.213, 11.418], [0.786, -0.083, 11.23], [10.582, 9.362, 15.973], [1.563, 9.489, 15.032], [0.54, 9.661, 13.109], [2.506, 0.311, 11.062], [8.222, 3.961, 14.885], [3.909, 3.597, 15.53], [2.576, 7.673, 16.692]]}, "run_times": ["melt and quench of 2 cells with the learned potential PET-MAD, 64 runs (164 atoms): 2,060 to 5,225 s each on 4 vCPUs (AMD EPYC, Intel Xeon).", "r²SCAN relaxation, 128 runs (164 atoms): 98 to 963 s each on 16 vCPUs (AMD EPYC, Intel Xeon).", "HSE06 single point, 4 runs (164 atoms): 377 to 1,376 s each on 16 vCPUs (AMD EPYC, Intel Xeon)."]}